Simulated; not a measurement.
{"formula": "La2Pd4GeSb3", "space_group": "P-4m2", "property": "Mössbauer parameters", "of": {"nucleus": "121Sb"}, "method": {"name": "r²SCAN", "program": "dft", "known_error": "In our tests its isomer shifts missed 16 measured ones by 0.5 mm/s on average, and its quadrupole couplings missed 83 measured ones of various elements, three of them Sb's, by 10% in the median."}, "notes": ["The parameters are for atoms at rest. Velocities are for the γ ray of 37.13 keV. The coupling is eQVzz, for the ground level's tabulated quadrupole moment Q of −543 mb (Stone, IAEA, INDC(NDS)-0833, 2021). A site's number counts its element's sites in the structure's order.", "The isomer shift is against InSb, from the density at the nucleus by a straight line that is fitted to the measured shifts of 16 sites. In our tests that line put InSb itself at +0.47 mm/s, and not at zero. How well it ranks similar crystals hasn't been tested.", "Spin–orbit coupling is left out, which can move the gradients at and beside Sb. In our tests it moved some heavy elements' by next to nothing, and Bi's in Bi₂Se₃ by over half."], "structure": {"cell": {"a": 4.577, "c": 10.533}, "sites": [["La", "2g", 0, 0.5, 0.251], ["Pd", "1a", 0, 0, 0], ["Pd", "1b", 0.5, 0.5, 0], ["Pd", "2g", 0, 0.5, 0.6188], ["Ge", "1c", 0.5, 0.5, 0.5], ["Sb", "1d", 0, 0, 0.5], ["Sb", "2g", 0, 0.5, 0.8669]], "relaxed_in": "r²SCAN", "starting_structure": "a calculated one from the Alexandria database"}, "values": {"sites": {"Sb1": {"isomer_shift_mm_per_s": 0.75, "quadrupole_coupling_mm_per_s": 6.31, "Vzz_1e21_V_per_m2": -14.4, "asymmetry": 0, "Vzz_axis": "along c"}, "Sb2": {"isomer_shift_mm_per_s": 1.78, "quadrupole_coupling_mm_per_s": -1.61, "Vzz_1e21_V_per_m2": 3.66, "asymmetry": 0.3, "Vzz_axis": "along c (towards a neighbouring Pd)"}}, "mean_isomer_shift_mm_per_s": 1.44}, "ground_state": {"method": "r²SCAN", "program": "dft", "energy_above_hull_meV_per_atom": 6, "magnetic_order": "none"}, "notes_on_the_results": {"notes": ["By Löwdin's projections, Sb1's valence shell holds 1.55 s and 3.42 p electrons, of which the p orbital along the axis of Vzz holds 1.26 electrons, and the two across it 1.08 each on average; Sb2's valence shell holds 1.53 s and 3.61 p electrons, of which the p orbital along the axis of Vzz holds 1.17 electrons, and the two across it 1.22 each on average. These counts move charge from anions to cations, so they compare only between sites with like neighbours, and to about 0.03 electron. In our tests an imbalance of under 0.2 electron followed the gradient poorly. In a few test crystals an s electron was worth about −19 mm/s of shift, and a p electron +1."]}, "run_times": {"this_property": ["r²SCAN single point with electric field gradients (10 atoms, 1,800 k-points): 28 s on 16 vCPUs (AMD EPYC).", "r²SCAN single point with electric field gradients (10 atoms, 800 k-points): 59 s on 4 vCPUs (AMD EPYC).", "r²SCAN single point (10 atoms, 384 k-points): 46 s on 4 vCPUs (AMD EPYC).", "Together these used 14 vCPU-minutes."]}}